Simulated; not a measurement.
{"formula": "AcCdPO", "space_group": "P4/nmm", "property": "spin–orbit splittings at the band edges", "method": {"name": "r²SCAN with spin–orbit coupling", "program": "dft", "known_error": "In our tests on 11 semiconductors with no atom heavier than tellurium, r²SCAN's split-off energies were typically 5% under the measured ones (in Carrier and Wei, arXiv:cond-mat/0403409), while its gaps are usually too narrow, and its spin splittings have had only one test against measurement (Sakano et al., arXiv:1205.3005)."}, "notes": ["The bands, and so the gap, were made self-consistent with spin–orbit coupling, with no atom moved.", "The crystal has an inversion, which with time reversal keeps every level twofold, so no band's spins are split.", "The remaining notes are on the crystal's structure and ground state.", "The gap in r²SCAN is typically 20 to 30% too narrow, by our tests."], "values": {"r²SCAN_gap_without_the_coupling_eV": 1.62, "r²SCAN_gap_with_the_coupling_eV": 1.57, "valence_top_at": "Γ", "conduction_bottom_at": "Γ", "valence_spin_splitting_meV": 0, "valence_spin_splitting_coefficient_α_eV_Å": 0, "conduction_spin_splitting_meV": 0, "conduction_spin_splitting_coefficient_α_eV_Å": 0}, "structure": {"origin_choice": 2, "cell": {"a": 4.264, "c": 9.367}, "sites": [["Ac", "2c", 0.25, 0.25, 0.3653], ["Cd", "2a", 0.75, 0.25, 0], ["P", "2c", 0.25, 0.25, 0.8241], ["O", "2b", 0.75, 0.25, 0.5]], "relaxed_in": "r²SCAN", "starting_structure": "a calculated one from the Alexandria database"}, "ground_state": {"method": "r²SCAN", "program": "dft", "energy_above_hull_meV_per_atom": 0, "magnetic_order": "none"}, "notes_on_the_results": {"notes": ["Without the coupling, neither edge is a threefold level that lies clear of the other bands, so no split-off energy is given."]}, "run_times": {"this_property": ["r²SCAN+SOC single point with band energies (8 atoms, 64 k-points, with a search for the band edges over many further k-points): 92 s on 16 vCPUs (Intel Xeon)."]}}